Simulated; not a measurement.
{"formula": "Ca2Pt4GaAl3", "space_group": "P-4m2", "property": "optical response and colour of a metal", "method": {"name": "r²SCAN", "program": "dft", "known_error": "In our tests on 21 metals, its reflectance near 633 nm missed the measured one by 4 percentage points in the median, but by 19 to 28 in copper, TiN and AuAl₂, and in an earlier test by 38 in VN."}, "notes": ["The spectrum is that of independent particles, without local fields or spin–orbit coupling. The free electrons' damping isn't calculated, but taken as 0.1 eV. The transitions between bands are smeared by 0.1 eV, and their lifetimes, which would smooth peaks and dips, are left out.", "A reflectance is a flat surface's at normal incidence, and the colour is that of its mirror reflection in daylight. They and ε are means over polarisations. The film is free-standing and has that mean ε, and the sunlight is AM1.5G. The sphere is far smaller than the wavelength, and a value for a range is a mean over photon energy.", "The lowest plasmon is taken as the first energy at which ε₁ rises through zero with an ε₂ under 2, or under 5 if that zero is sharp. The strongest peak of energy loss can lie far higher. Over 8 eV ε₁ often grazes zero, so the plasmon can be many eV wide, and another zero could have counted. Its energy hasn't been tested against measurement."], "values": {"unscreened_plasma_energy_of_free_electrons_eV": 4.69, "least_unscreened_plasma_energy_over_polarisations_eV": 3.54, "polarisation_of_plasmon_and_onset": "across c", "lowest_plasmon_eV": 11.44, "interband_onset_eV": null, "reflectance_percent": {"450 nm": 55, "550 nm": 63, "633 nm": 69, "650 nm": 70}, "permittivity_at_633_nm": {"ε1": -12, "ε2": 12}, "interband_ε2": {"0.5 eV": 101, "0.75 eV": 70, "1 eV": 35, "1.25 eV": 28, "1.5 eV": 22, "2 eV": 12, "3 eV": 7.0, "5 eV": 5.7}, "plasmonic_quality_−ε1/ε2_at_633_nm": 0.98, "colour_CIELAB": {"L*": 84, "a*": 0, "b*": 8, "C*": 8}, "sunlight_absorbed_by_an_opaque_piece_percent": 30, "daylight_through_a_10_nm_film_percent": 35, "width_of_hyperbolic_range_eV": 0.0, "absorption_of_a_small_sphere_in_water_um2_per_um3": {"400 to 700 nm": 28, "700 to 1350 nm": 4.1}, "mean_interband_ε2_from_800_to_2500_nm": 48}, "structure": {"cell": {"a": 4.297, "c": 10.127}, "sites": [["Ca", "2g", 0, 0.5, 0.2475], ["Pt", "1a", 0, 0, 0], ["Pt", "1b", 0.5, 0.5, 0], ["Pt", "2g", 0, 0.5, 0.633], ["Ga", "1c", 0.5, 0.5, 0.5], ["Al", "1d", 0, 0, 0.5], ["Al", "2g", 0, 0.5, 0.875]], "relaxed_in": "r²SCAN", "starting_structure": "a calculated one from the Alexandria database"}, "ground_state": {"method": "r²SCAN", "program": "dft", "energy_above_hull_meV_per_atom": 13, "magnetic_order": "none"}, "notes_on_the_results": {"notes": ["The free electrons' plasma energy is 4.69 eV (5.2 across c and 3.5 along c). The plasmon is given for light polarised across c, where the crystal conducts best. That polarisation's ε₁ first rises through zero at 4.85 eV, but with an ε₂ of 5.0 that is too damped to count as a plasmon. With such a loss a zero counts only if its width is under a fifth of its energy, and this one's width is more than that energy. The lowest zero that is sharp, or has little loss, is the plasmon at 11.44 eV.", "For light polarised across c, the ε₂ of the transitions between bands is already over 1 at 0.3 eV, the lowest energy that is looked at, so no onset is given. A clear window, in which it stays under 1 just above the plasmon, is looked for only where the plasmon lies under 5 eV.", "At 633 nm, by axis, ε is −9.1 + 12i across c and −18 + 12i along c. Depending on the polarisation, it reflects 64% across c and 79% along c, a contrast of 14 points by the unrounded values.", "The absorption of a small sphere of it in water has no strong, clear peak between 0.5 and 5 eV, but rises to 66 μm² per μm³ by 5 eV. The sphere's plasmon needs ε₁ near −3.5 and a small ε₂.", "From 3.84 eV to 4.84 eV, ε₁ is negative for one polarisation and positive for another, and that is the widest of several such stretches. But to count as hyperbolic it has to be larger in size than ε₂ in both, and no such range is 0.05 eV wide. Within that stretch it comes nearest at 4.38 eV, where ε is −1.1 + 4.8i across c and 1.2 + 5.3i along c."]}, "run_times": {"this_property": ["r²SCAN single point with independent-particle optics (10 atoms, 294 k-points, 85 empty bands, k·p interpolation between the k-points): 27 min on 4 vCPUs (AMD EPYC)."]}}